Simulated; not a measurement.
{"formula": "Hf2TiC3", "space_group": "Pnma", "property": "orbital make-up of the electronic states", "method": {"name": "r²SCAN, with Löwdin's projections of the states", "program": "our DFT code", "known_error": "In our tests on 61 crystals, our DFT code and VASP agreed within 0.05 eV on a centre and 1 point on a share nine times in ten, but another choice of orbitals often changes a share by 10 to 60% of itself, and typically moves a centre by 0.1 eV, or by 0.3 for an early metal's d and 0.7 for a metal's p."}, "notes": ["Our DFT code projects the states on free atoms' orbitals, made orthogonal by Löwdin's method, and our own script averages over energy, so counts and shares are approximate.", "A shell's centre is the mean energy of the middle 80% of its filled states, over all its element's atoms, and its marks are the means around their 10% and 90% points. Its count includes its share of the bonds, so a formally empty shell has one too.", "Energies are from the Fermi level, and states are counted down to −17 eV. A shell may have gaps between its marks, so its centre is a mean and needn't be a level. Weight in a distant band can pull a mark far out, and the centre too.", "Densities of states are of both spins, and are converged to about 5%, except beside narrow peaks and in dips. Those at the Fermi level are averaged over about 0.1 eV, so beside a steep edge they take in its tail.", "The rest of the states lies in shells that aren't named, such as most elements' outer s, or in no orbital, as between the atoms. Most metals' empty p shells aren't projected on, so their neighbours' counts and shares take in part of that weight.", "These states are calculated without spin–orbit coupling, which would split Hf 5d."], "values": {"filled_shells": {"Hf 5d": {"electrons_per_atom": 2.8, "centre_eV": null, "lower_mark_eV": null, "upper_mark_eV": -1.5}, "Ti 3d": {"electrons_per_atom": 2.6, "centre_eV": -2.74, "lower_mark_eV": null, "upper_mark_eV": -1.3}, "C 2p": {"electrons_per_atom": 3.3, "centre_eV": -2.88, "lower_mark_eV": -4.8, "upper_mark_eV": -1.2}}, "states_at_the_fermi_level_per_eV_per_atom": 0.12, "mean_states_per_eV_per_atom_in_ranges_from_the_fermi_level": {"−1.5 to 0 eV": 0.24, "−0.3 to 0 eV": 0.11, "0 to 0.3 eV": 0.12, "0 to 1.5 eV": 0.21}, "shares_at_the_fermi_level_percent": {"C 2p": 58, "Hf 5d": 21, "Ti 3d": 18, "the rest": 3}, "states_at_the_fermi_level_per_eV_per_atom_of_its_element": {"Hf 5d": 0.073, "Ti 3d": 0.13, "C 2p": 0.14}}, "structure": {"cell": {"a": 6.429, "b": 4.558, "c": 9.643}, "sites": [["Hf", "4c", 0.1248, 0.25, 0.2499], ["Hf", "4c", 0.1273, 0.25, 0.5836], ["Ti", "4c", 0.1223, 0.25, 0.9182], ["C", "4c", 0.37, 0.25, 0.0808], ["C", "4c", 0.3761, 0.25, 0.7499], ["C", "4c", 0.3809, 0.25, 0.4198]], "relaxed_in": "r²SCAN", "starting_structure": "a calculated one from the Alexandria database"}, "ground_state": {"method": "r²SCAN", "program": "our DFT code", "energy_above_hull_meV_per_atom": 51, "magnetic_order": "none"}, "notes_on_the_results": {"notes": ["Part of Hf 5d lies far down, among the s bands, which pull its lower mark down to −10.5 eV, and can pull its centre too, which comes out at −3.95 eV, so neither is given as a value.", "Part of Ti 3d lies far down, among the s bands, which pull its lower mark down to −7.4 eV, so that isn't given as a value.", "Within 1.5 eV of the Fermi level the density of states, per eV and atom and averaged over about 0.1 eV, is highest (0.46) at the lower end of that range. Within 1.5 eV of the Fermi level it is lowest (0.11) at +0.05 eV."]}, "run_times": {"this_property": ["Our DFT code, r²SCAN single point with density of states (24 atoms, 192 k-points, 1,050-point k-mesh for the density of states): 1.7 min on 16 vCPUs (Intel Xeon)."]}}